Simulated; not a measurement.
{"fragment": "BBr2", "formula": "BBr2", "face": "Mo(110)", "about": "Part of a network of reactions for the thermal atomic layer deposition of Mo on itself. The slab was cut from the crystal at rev-vdW-DF2's lattice (a = 3.149 Å), and is 6.7 Å thick, with its lowest 50% of atoms held. In rev-vdW-DF2's tests of this slab with Cl, CO and an adatom, a finer k-mesh than the energies' moved an energy of adsorption by up to 0.03 eV (1.5%), a wider cell (where the site was the same) by 0.02 eV (0.8%), and more held layers by 0.02 eV (0.9%), where the percentages are of those energies' mean size. ", "method": "Plane-wave PAW DFT. rev-vdW-DF2 made the structures and vibrations, from starts that learned potentials proposed, and r²SCAN+rVV10, optB88-vdW and RPBE are single points on those structures. optB88-vdW is close kin to rev-vdW-DF2, so their agreement shows little, and RPBE has no dispersion, so it binds large fragments too weakly. A star marks what is adsorbed. Each fragment is alone in its cell on a clean face, where a film that grows is crowded and rough. Energies are electronic, with no zero-point energy unless they say so. The slab is Mo64, with its lowest 32 atoms held, in a cell of 1.12 nm² by 22.5 Å, with a dipole correction. Its k-mesh is 2×2 shifted for structures and 3×3 for energies, which are extrapolated from a Gaussian smearing of 0.2 eV. Each energy had a search for lower electronic states. rev-vdW-DF2's also tested for a magnet, and the other methods have spin only where it found one. Free molecules and solids were relaxed in rev-vdW-DF2 too, in cells and meshes of their own, and each method has one cutoff for them and the slab. Atoms count as bonded within 1.22 times the sum of their covalent radii plus 0.1 Å, and hollows of different stacking aren't told apart. Wavenumbers are with the slab held still, so by the reduced mass the stretch of a bond to one of its atoms is too low, by up to about half where that atom is much the lighter.", "search": "The learned potential PET-MAD relaxed 112 starts, which were made by docking it at random sites. It then tried 64 changes to the lowest. Another learned potential relaxed 144 more starts. DFT relaxed 4 of the proposed structures.", "known_errors": ["Against 9 binding energies of H, O and small molecules on Ru, Rh and Ir, derived from measurements, the mean absolute error was 0.33 eV (29% of the mean size) in rev-vdW-DF2, 0.49 (43%) in r²SCAN+rVV10, 0.33 (29%) in optB88-vdW and 0.29 (25%) in RPBE. In rev-vdW-DF2, all of them were too strong. RPBE's error is mostly that of NH₃ and two alkanes, which it binds too weakly or not at all. In rev-vdW-DF2, 7 differences between them of over 0.2 eV (0.61 on average) were 25% off, and 100% had the right sign. So rev-vdW-DF2 missed our pass mark (0.2 eV and 25%, with differences under 50% off and 85% right in sign). Trends between faces are barely tested. No measured case had a halogen, a precursor or a large ligand, or was on Mo or a compound.", "A random 75 early fragments were searched again, about three times as hard and from another seed. In rev-vdW-DF2 that found a state over 0.1 eV lower (3% of a mean formation energy) in 6 of them, by at most 0.8 eV. The larger ones among them had had about 50 to 65 starts on PET-MAD, where later ones have 112."], "first_starts_that_became_something_else_on_PET-MAD": {"BBr* + Br*": 94, "B* + 2 Br*": 15}, "outcome": "No minimum was found in which it stays whole. In rev-vdW-DF2 the lowest of its starts relaxed to B* + 2 Br*.", "run_times": ["a search for a fragment's poses with the learned potential PET-MAD (67 atoms): 293 s on 16 vCPUs (AMD EPYC).", "relaxations with a learned potential, and not DFT (67 atoms): 16 s on one shared H100.", "rev-vdW-DF2 relaxation of a slab, 5 runs (64 to 67 atoms): 29 to 858 s each on 16 vCPUs (AMD EPYC, Intel Xeon).", "rev-vdW-DF2 single point on a slab, with a search for lower electronic states, 2 runs (64 atoms): 19 to 242 s each on 16 vCPUs (AMD EPYC).", "r²SCAN+rVV10 single point on a slab, with a search for lower electronic states (64 atoms): 123 s on 16 vCPUs (AMD EPYC).", "optB88-vdW single point on a slab, with a search for lower electronic states (64 atoms): 37 s on 16 vCPUs (AMD EPYC).", "RPBE single point on a slab, with a search for lower electronic states (64 atoms): 32 s on 16 vCPUs (AMD EPYC)."]}